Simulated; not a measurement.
{"formula": "CaYPt2", "space_group": "Amm2", "property": "optical response and colour of a metal", "method": {"name": "r²SCAN", "program": "dft", "known_error": "In our tests on 21 metals, its reflectance near 633 nm missed the measured one by 4 percentage points in the median, but by 19 to 28 in copper, TiN and AuAl₂, and in an earlier test by 38 in VN."}, "notes": ["The spectrum is that of independent particles, without local fields or spin–orbit coupling. The free electrons' damping isn't calculated, but taken as 0.1 eV. The transitions between bands are smeared by 0.1 eV, and their lifetimes, which would smooth peaks and dips, are left out.", "A reflectance is a flat surface's at normal incidence, and the colour is that of its mirror reflection in daylight. They and ε are means over polarisations. The film is free-standing and has that mean ε, and the sunlight is AM1.5G. The sphere is far smaller than the wavelength, and a value for a range is a mean over photon energy. The dip is the lowest clear local minimum from 390 to 750 nm, and its place is only rough.", "The lowest plasmon is taken as the first energy at which ε₁ rises through zero with an ε₂ under 2, or under 5 if that zero is sharp. The strongest peak of energy loss can lie far higher. Over 8 eV ε₁ often grazes zero, so the plasmon can be many eV wide, and another zero could have counted. Its energy hasn't been tested against measurement."], "caution": "The crystal's structure or ground state is in some doubt; see the notes after the results.", "structure": {"cell": {"a": 4.361, "b": 3.857, "c": 10.636}, "sites": [["Ca", "2a", 0, 0, 0], ["Y", "2b", 0.5, 0, 0.2817], ["Pt", "2a", 0, 0, 0.7249], ["Pt", "2b", 0.5, 0, 0.5605]], "relaxed_in": "r²SCAN", "starting_structure": "a calculated one from the Alexandria database"}, "values": {"unscreened_plasma_energy_of_free_electrons_eV": 4.25, "least_unscreened_plasma_energy_over_polarisations_eV": 3.37, "polarisation_of_plasmon_and_onset": "along a", "lowest_plasmon_eV": 10.35, "interband_onset_eV": null, "reflectance_percent": {"450 nm": 47, "550 nm": 52, "633 nm": 49, "650 nm": 48}, "permittivity_at_633_nm": {"ε1": 7.6, "ε2": 19}, "dip_in_reflectance": {"wavelength_nm": 460, "reflectance_percent": 47}, "interband_ε2": {"0.5 eV": 14, "0.75 eV": 18, "1 eV": 14, "1.25 eV": 14, "1.5 eV": 19, "2 eV": 20, "3 eV": 14, "5 eV": 6.5}, "colour_CIELAB": {"L*": 77, "a*": -1, "b*": 2, "C*": 2}, "sunlight_absorbed_by_an_opaque_piece_percent": 49, "daylight_through_a_10_nm_film_percent": 24, "width_of_hyperbolic_range_eV": 0.0, "absorption_of_a_small_sphere_in_water_um2_per_um3": {"400 to 700 nm": 14, "700 to 1350 nm": 6.9}, "mean_interband_ε2_from_800_to_2500_nm": 15}, "ground_state": {"method": "r²SCAN", "program": "dft", "energy_above_hull_meV_per_atom": 20, "magnetic_order": "none"}, "notes_on_the_results": {"notes": ["The free electrons' plasma energy is 4.25 eV (5.0 along a, 4.2 along b and 3.4 along c). The plasmon is given for light polarised along a, where the crystal conducts best. That polarisation's ε₁ first rises through zero at 1.03 eV, but with an ε₂ of 11 that is too damped to count as a plasmon. The lowest zero that is sharp, or has little loss, is the plasmon at 10.35 eV.", "Up to 8 eV, the mean ε₂ of the transitions between bands has local peaks of 19 at 0.8 eV and 21 at 2.1 eV. For light polarised along a, the ε₂ of the transitions between bands is already over 1 at 0.3 eV, the lowest energy that is looked at, so no onset is given. A clear window, in which it stays under 1 just above the plasmon, is looked for only where the plasmon lies under 5 eV.", "At 633 nm, depending on the polarisation, it reflects 52% along a, 47% along b and 47% along c, a contrast of 6 points by the unrounded values.", "Between 0.5 and 5 eV, a small sphere of it in water absorbs with its most prominent peak at 1.23 eV, where its cross-section for each volume is 7.8 μm² per μm³ and ε is −1.3 + 8.8i for the polarisation that absorbs most. By 5 eV that cross-section has risen further, to 79. The sphere's plasmon needs ε₁ near −3.5 and a small ε₂.", "From 2.14 eV to 3.20 eV, ε₁ is negative for one polarisation and positive for another, and that is the widest of several such stretches. But to count as hyperbolic it has to be larger in size than ε₂ in both, and no such range is 0.05 eV wide. Within that stretch it comes nearest at 2.85 eV, where ε is −4.3 + 17i along a, 1.5 + 15i along b and 4.0 + 16i along c.", "The remaining notes are on the crystal's structure and ground state.", "The crystal lies 20 meV per atom above another structure of this formula, one built by analogy with a form of LuYPt₂, in space group Pmn2_1."]}, "run_times": {"this_property": ["r²SCAN single point with independent-particle optics (4 atoms, 672 k-points, 336-point k-mesh for the optics, 76 bands, k·p interpolation between the k-points): 66 s on 4 vCPUs (Intel Xeon)."]}}